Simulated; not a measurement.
{"title": "Al(CH₃)₂* → AlCH₃* + CH₃*, at two bonded surface atoms (In–CH₃ and As–Al(CH₃)₂) on InAs(110)", "sort": "decomposition of an adsorbed fragment", "process": "epitaxy on InAs from the vapour, or its doping, pretreatment or contamination", "equation": "Al(CH₃)₂* → AlCH₃* + CH₃*", "surface": "InAs(110): unreconstructed, and the face of cleavage rather than the usual one of growth. It is clean but for the reacting site. The site is two bonded surface atoms (In and As), of which the first bears CH₃ and the second Al(CH₃)₂. In the equation, * marks a group on the surface.", "series": [{"series": "decomposition of an adsorbed fragment, as the reaction changes (crystal: InAs; face: (110); cover of the other sites: none; site: two bonded surface atoms; group's atom: the anion; other atom's group: CH₃)", "what_changes": "the reaction", "here": "Al(CH₃)₂* → AlCH₃* + CH₃*, at two bonded surface atoms (In–CH₃ and As–Al(CH₃)₂)"}, {"series": "decomposition of an adsorbed fragment, as the crystal changes (reaction: Al(CH₃)₂* → AlCH₃* + CH₃*; face: (110); cover of the other sites: none; site: two bonded surface atoms; group's atom: the anion; other atom's group: CH₃)", "what_changes": "the crystal", "here": "InAs, at two bonded surface atoms (In–CH₃ and As–Al(CH₃)₂)"}], "method": {"slab": "The slab has 5 atomic layers, and was built at the bulk's r²SCAN+rVV10 lattice constants. Its lowest layer is held, as is the underside's ending of H. The top's reconstruction and cover were chosen, and weren't tested against others. For this record DFT relaxed all but the 24 held atoms of the slab's 85 (AlIn₃₀As₃₀C₃H₂₁), in a periodic cell of 12.90 by 12.17 Å at 90° (1.57 nm²) that is 27.5 Å high.", "dft": "Plane-wave PAW DFT in our DFT code, with a cutoff of 510 eV (around which the plane waves fade out), a 2×2 mesh of k-points shifted from Γ by 0.5 and 0.5 of a step, Gaussian smearing of 0.02 eV and a dipole correction. Structures were converged on r²SCAN+rVV10's own forces, to 0.03 eV/Å unless a doubt says otherwise, by our optimiser, in which a learned potential only chooses the next point. Each energy is then a single point with a search for lower electronic states, magnetic ones included. The values in HSE06-D3(BJ), rev-vdW-DF2, RPBE and ωB97M-V are such single points on r²SCAN+rVV10's structures, and not those methods' own minima or saddles. RPBE has no dispersion term, so can put a state that dispersion binds, as it does a large adsorbed molecule, far too high.", "search": "Paths were searched with the potential PET-MAD (PET-MAD-S 1.6, learned from r²SCAN without spin), with D3(BJ) added. From 14 choices of reacting atoms it relaxed 110 poses with the bonds half made, tried to climb from 17 of them to saddles, and drove the bonds from 26 other starts, and found 9 paths, repeats included. The choices were of these sorts: the group's CH₃ moves to a surface In atom that is bonded to its site, and its Al atom bonds to a surface In atom that is bonded to its site; the group's CH₃ moves to a surface In atom that is bonded to its site, and its Al atom bonds to a surface As atom that is two bonds from its site; the group's CH₃ moves to a surface As atom that is two bonds from its site, and its Al atom bonds to a surface In atom that is bonded to its site; the group's CH₃ moves to a surface As atom that is two bonds from its site, and its Al atom bonds to a surface As atom that is two bonds from its site; the group's CH₃ moves to a surface In atom that is three or more bonds from its site, and its Al atom bonds to a surface In atom that is bonded to its site; the group's CH₃ moves to a surface In atom that is three or more bonds from its site, and its Al atom bonds to a surface As atom that is two bonds from its site. 2 of the lowest paths were then tried in DFT. The record gives one that runs downhill from the gas if there is one, and otherwise the lowest, preferring those without side reactions. Each saddle has a negative curvature in DFT, and was followed down on both sides. A lower path, or another reaction altogether, may exist.", "zero_point_terms": "They are harmonic, from the vibrations of 15 atoms at and around the reacting bonds, with all the others held. Each is for r²SCAN+rVV10's own states, and needn't suit a method whose value is between others.", "warnings": "The optimiser's points go through the program's interface for dynamics, which can warn of a trajectory's energy whenever the search jumps to an unrelated structure. A real change of electronic state at a given structure shows against its single point, and is then listed as a doubt."}, "known_errors": ["This sort of step missed our check against measurements. Against a barrier that we estimated from the measured lifetime of SiH₃ on Si(001) and an assumed prefactor, with zero-point terms added and the lowest of our mechanisms, r²SCAN+rVV10 was 0.34 eV too low (36% of its size). On the same structures the error was 0.34 eV (37%) in HSE06-D3(BJ), 0.53 eV (56%) in rev-vdW-DF2, 0.40 eV (43%) in RPBE.", "In 94 random steps of this kind, a second search with two to four times the tries found a path more than 0.1 eV lower, or one with no barrier, in 6, where barriers averaged 1.0 eV. Six slower ones hadn't ended, and neither search can find a mechanism that wasn't among its routes.", "On our structures, mostly of non-metals, VASP's single points repeated 133 of r²SCAN+rVV10's barriers to 0.008 eV on average (1% of their mean size), and 159 reaction energies to 0.012 eV (1%). A finer k-mesh moved such values by under 0.01 eV on average (under 1%), and by 0.17 eV at most.", "Energies are electronic ones, extrapolated to no smearing, with no zero-point, thermal or entropy terms and no spin–orbit coupling. They hold for this slab and coverage, and the slab's size wasn't varied for this case."], "doubts": ["Some of these results are doubtful; see the notes after them."], "reacting_bonds": {"site_and_mechanism": "the group's CH₃ moves to a surface In atom that is bonded to its site, and its Al atom bonds to a surface As atom that is two bonds from its site", "bonds_to_form": ["C82–In7", "Al77–As6"], "bonds_to_break": ["Al77–C82"]}, "outcome": "One saddle was found on the path.", "values": [{"quantity": "barrier", "definition": "The energy of the saddle less that of the surface before the step.", "eV": {"r²SCAN+rVV10": 0.88, "HSE06-D3(BJ)": 0.86, "rev-vdW-DF2": 0.86, "RPBE": 0.84, "ωB97M-V": 0.86}, "agreement": "The slab's 4 methods with dispersion span 0.02 eV, or 2% of r²SCAN+rVV10's value.", "zero_point_term_to_add_eV": {"r²SCAN+rVV10": -0.01}}, {"quantity": "reverse barrier", "definition": "The energy of the saddle less that of the path's end.", "eV": {"r²SCAN+rVV10": 0.33, "HSE06-D3(BJ)": 0.34, "rev-vdW-DF2": 0.3, "RPBE": 0.18, "ωB97M-V": 0.27}, "agreement": "The slab's 4 methods with dispersion span 0.07 eV, or 21% of r²SCAN+rVV10's value.", "zero_point_term_to_add_eV": {"r²SCAN+rVV10": -0.01}}, {"quantity": "reaction energy", "definition": "The energy of the path's end less that of the surface before the step. It's negative where the step releases energy. The product is the minimum in which this path ends, and may not be the lowest.", "eV": {"r²SCAN+rVV10": 0.55, "HSE06-D3(BJ)": 0.52, "rev-vdW-DF2": 0.56, "RPBE": 0.66, "ωB97M-V": 0.59}, "agreement": "The slab's 4 methods with dispersion agree on the sign, and span 0.07 eV, or 13% of r²SCAN+rVV10's value. RPBE, without dispersion, has the same sign as r²SCAN+rVV10.", "zero_point_term_to_add_eV": {"r²SCAN+rVV10": 0.0}}, {"quantity": "reaction energy to the lowest product found", "definition": "The same equation's energy, to the lowest product of a separate search over sites and conformers, which a learned potential proposed and DFT relaxed. No path to that product was calculated. Its route or site, before it relaxed: the group's CH₃ moves to a surface In atom that is bonded to its site, and its Al atom bonds to a surface As atom that is two bonds from its site. In it As6 is bonded to Al77, In18, In9 and In7; In7 is bonded to C82, As4 and As6; Al77 is bonded to C78, As19, As4 and As6; C82 is bonded to H83, H84, H85 and In7.", "eV": null, "withheld_because": ["In that product Al has taken a top In atom's site and pushed that atom out, so it isn't the equation's."]}], "rate_constants": {"about": "log₁₀ of rates in s⁻¹ over one saddle at one site, by harmonic transition-state theory. Each takes its method's energies, and r²SCAN+rVV10's quantum vibrations of the atoms that the zero-point terms cover, with those under 50 cm⁻¹ raised to that. The spread is that of the methods with dispersion. It isn't the whole error, since tunnelling, other paths, anharmonic motion and the other atoms' entropy are left out. None is given where a barrier is too low for the theory, or from a molecule that the method binds by under 3kT. They haven't been checked against measurements, and aren't rates of growth or etching.", "tables": [{"of": "From the surface before the step over the saddle.", "rates": [{"celsius": 400, "log10_per_second": {"r²SCAN+rVV10": 6.1, "HSE06-D3(BJ)": 6.2, "rev-vdW-DF2": 6.2, "RPBE": 6.4, "ωB97M-V": 6.2}, "spread_in_decades": 0.1}, {"celsius": 550, "log10_per_second": {"r²SCAN+rVV10": 7.3, "HSE06-D3(BJ)": 7.4, "rev-vdW-DF2": 7.4, "RPBE": 7.5, "ωB97M-V": 7.4}, "spread_in_decades": 0.1}, {"celsius": 700, "log10_per_second": {"r²SCAN+rVV10": 8.1, "HSE06-D3(BJ)": 8.2, "rev-vdW-DF2": 8.2, "RPBE": 8.3, "ωB97M-V": 8.2}, "spread_in_decades": 0.1}]}, {"of": "Backwards from the path's end over the saddle.", "rates": [{"celsius": 400, "log10_per_second": {"r²SCAN+rVV10": 10.0, "HSE06-D3(BJ)": 10.0, "rev-vdW-DF2": 10.2, "RPBE": 11.2, "ωB97M-V": 10.5}, "spread_in_decades": 0.5}, {"celsius": 550, "log10_per_second": {"r²SCAN+rVV10": 10.5, "HSE06-D3(BJ)": 10.4, "rev-vdW-DF2": 10.6, "RPBE": 11.4, "ωB97M-V": 10.8}, "spread_in_decades": 0.4}, {"celsius": 700, "log10_per_second": {"r²SCAN+rVV10": 10.8, "HSE06-D3(BJ)": 10.7, "rev-vdW-DF2": 10.9, "RPBE": 11.6, "ωB97M-V": 11.1}, "spread_in_decades": 0.4}]}]}, "notes": ["The search met a form of the surface 0.06 eV below the one that it began from, and energies count from the lower. A state that doesn't share that form may be too high by about as much."], "states": {"about": "All of these are r²SCAN+rVV10's, unless a key names another method. An atom's number is its place in the cell, and a bonded neighbour is any atom within about 1.3 times the sum of the covalent radii, which at a saddle can be a mere contact. Energies count from the surface before the step, with any arriving gas far away. An imaginary wavenumber is from DFT's curvature along a direction that the optimiser's model gave, so its size is a lower limit. A slab's gap and edges are those of the whole thin slab at its k-points, surface states and underside included, so they aren't the material's own. Those points omit Γ, so they can overstate even the slab's gap, and serve only to compare states. The dipole is the whole cell's, and is positive where its positive end is on top.", "in_order": [{"state": "the surface before the step", "is": "a minimum", "energy_eV": 0.0, "lengths_Å": {"C82–In7": 4.86, "Al77–As6": 2.69, "Al77–C82": 1.98}, "bonded_neighbours_Å": {"As6": "In7 2.60, In18 2.68, In9 2.68, Al77 2.69", "In7": "As19 2.53, As4 2.59, As6 2.60", "Al77": "C78 1.95, C82 1.98, As4 2.57, As6 2.69", "C82": "H85 1.09, H83 1.10, H84 1.10, Al77 1.98"}, "bader_charges_e": {"As6": -1.02, "In7": 0.73, "Al77": 2.26, "C82": -0.72}, "gap_eV": {"r²SCAN+rVV10": 1.78, "HSE06-D3(BJ)": 2.13}, "band_edges_from_the_vacuum_eV": {"r²SCAN+rVV10": {"highest_filled": -5.25, "lowest_empty": -3.48}, "HSE06-D3(BJ)": {"highest_filled": -5.44, "lowest_empty": -3.31}}, "dipole_e_Å": 0.21}, {"state": "the path's start", "is": "a minimum", "energy_eV": 0.0, "lengths_Å": {"C82–In7": 4.08, "Al77–As6": 2.7, "Al77–C82": 1.95}}, {"state": "the saddle", "is": "a saddle", "energy_eV": 0.88, "lengths_Å": {"C82–In7": 2.24, "Al77–As6": 2.48, "Al77–C82": 2.77}, "angles_deg": {"Al77–C82–In7": 67, "C82–Al77–As6": 86}, "imaginary_wavenumber_per_cm": 98, "bonded_neighbours_Å": {"As6": "Al77 2.48, In18 2.63, In9 2.67, In7 2.73", "In7": "C82 2.24, As19 2.53, As4 2.71, As6 2.73, Al77 2.80", "Al77": "C78 1.94, As4 2.46, As6 2.48, In7 2.80", "C82": "H85 1.09, H83 1.09, H84 1.10, In7 2.24"}, "bader_charges_e": {"As6": -1.23, "In7": 0.85, "Al77": 2.17, "C82": -0.43}, "gap_eV": {"r²SCAN+rVV10": 1.7, "HSE06-D3(BJ)": 2.05}, "dipole_e_Å": 0.35}, {"state": "the path's end", "is": "a minimum", "energy_eV": 0.55, "lengths_Å": {"C82–In7": 2.17, "Al77–As6": 2.51, "Al77–C82": 4.66}, "bonded_neighbours_Å": {"As6": "Al77 2.51, In18 2.65, In9 2.67, In7 2.69", "In7": "C82 2.17, As19 2.60, As4 2.69, As6 2.69", "Al77": "C78 1.96, As4 2.47, As6 2.51, As13 2.85", "C82": "H83 1.09, H85 1.09, H84 1.09, In7 2.17"}, "bader_charges_e": {"As6": -1.22, "In7": 0.96, "Al77": 2.13, "C82": -0.36}, "gap_eV": {"r²SCAN+rVV10": 1.63, "HSE06-D3(BJ)": 1.96}, "dipole_e_Å": 0.16, "other_bonds_since_the_reactants": "As13–Al77 formed"}]}, "structures": {"about": "Positions in Å of the reacting groups and the atoms that hold them, with the vacuum along +z. The slab is periodic in its plane, so two bonded atoms may be printed a cell apart. The minima and saddles are r²SCAN+rVV10's.", "the path's start": "As4 14.92 4.40 16.13; As6 10.91 4.39 16.12; In7 12.92 5.83 15.29; In9 8.53 5.52 15.68; As13 12.91 1.35 13.84; In18 10.80 2.91 13.90; As19 12.93 7.72 13.63; Al77 13.01 3.59 17.62; C78 12.91 1.61 17.70; C82 12.91 4.71 19.22; H83 12.89 5.78 18.98; H84 12.02 4.49 19.80; H85 13.78 4.54 19.86", "the saddle": "As4 14.92 4.41 16.06; As6 10.96 4.46 15.94; In7 12.98 6.27 15.69; In9 8.51 5.52 15.72; As13 12.92 1.34 13.84; In18 10.81 2.88 13.84; As19 12.94 7.73 13.63; Al77 12.90 4.08 17.43; C78 12.81 3.34 19.22; C82 12.85 6.81 17.86; H83 11.94 7.40 17.98; H84 12.82 6.04 18.64; H85 13.73 7.42 18.08", "the path's end": "As4 14.86 4.28 16.12; As6 10.95 4.40 15.99; In7 12.97 6.18 15.99; In9 8.49 5.39 15.68; As13 12.91 1.46 13.93; In18 10.74 3.00 13.76; As19 12.94 7.57 13.79; Al77 12.87 2.85 16.42; C78 12.76 1.53 17.86; C82 12.85 7.28 17.86; H83 11.82 7.59 18.02; H84 13.17 6.64 18.68; H85 13.48 8.17 17.81"}, "notes_on_the_results": {"doubts": ["As relaxed, the surface differs from the surface as it was built and described: it has gained 1 As–Al bond."]}, "run_times": ["relaxations with the learned potential PET-MAD and D3(BJ) (85 atoms): 149 s on 8 vCPUs (AMD EPYC).", "search for the step's paths with the learned potential PET-MAD and D3(BJ) (85 atoms): 4,276 s on 16 vCPUs (AMD EPYC).", "r²SCAN+rVV10 relaxation in our DFT code, with the learned potential PET-MAD choosing the steps, 4 runs (85 atoms): 89 to 279 s each on 16 vCPUs (AMD EPYC, Intel Xeon).", "r²SCAN+rVV10 single point in our DFT code, with a search for lower electronic states, 7 runs (85 atoms): 126 to 476 s each on 16 vCPUs (AMD EPYC, Intel Xeon, Intel Xeon Platinum 8259CL).", "r²SCAN+rVV10 search for saddles and their ends in our DFT code, with the learned potential PET-MAD choosing the steps (85 atoms): 3,451 s on 16 vCPUs (Intel Xeon).", "rev-vdW-DF2 single point in our DFT code, with a search for lower electronic states, 2 runs (85 atoms): 166 to 173 s each on 16 vCPUs (AMD EPYC, Intel Xeon 6975P-C).", "RPBE single point in our DFT code, with a search for lower electronic states, 2 runs (85 atoms): 79 to 136 s each on 16 vCPUs (AMD EPYC, Intel Xeon 6975P-C).", "HSE06-D3(BJ) single point in our DFT code, with a search for lower electronic states, 2 runs (85 atoms): 28 s each on one H100.", "ωB97M-V single point in our DFT code, with a search for lower electronic states, 2 runs (85 atoms): 88 to 90 s each on one H100.", "rev-vdW-DF2 single points on 2 structures in our DFT code, with a search for lower electronic states (85 atoms): 182 s on 16 vCPUs (AMD EPYC).", "RPBE single points on 2 structures in our DFT code, with a search for lower electronic states (85 atoms): 142 s on 16 vCPUs (AMD EPYC).", "HSE06-D3(BJ) single points on 2 structures in our DFT code, with a search for lower electronic states (85 atoms): 54 s on one H100.", "ωB97M-V single points on 2 structures in our DFT code, with a search for lower electronic states (85 atoms): 166 s on one H100.", "r²SCAN+rVV10 force constants by finite differences in our DFT code, 3 runs (85 atoms): 1,873 to 3,008 s each on 16 vCPUs (AMD EPYC, Intel Xeon 6975P-C).", "search for the lowest product with the learned potential PET-MAD and D3(BJ) (85 atoms): 500 s on 16 vCPUs (AMD EPYC)."]}